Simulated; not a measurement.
{"subject": "SiGe with O on 1.56% of the Si sites (3.7×10²⁰ cm⁻³)", "series": ["Dopants on 1.56% of the Si sites of SiGe (3.7×10²⁰ cm⁻³)", "O on Si in SiGe"], "host": {"name": "SiGe", "space_group": "F-43m", "conventional_vectors_ang": {"a": [5.547, 0.0, 0.0], "b": [0.0, 5.547, 0.0], "c": [0.0, 0.0, 5.547]}, "about": "Its lattice was relaxed beforehand in our DFT code, with r²SCAN. It's an ordered model of an alloy whose real crystals are usually disordered.", "conduction_edge_at": "0.83 of the way from Γ to X", "valence_edge_at": "Γ"}, "cell": {"about": "One neutral dopant in a periodic cell with the undoped lattice, so the dopants form an ordered array, all of them substitutional, with no pairs, clusters or compensating defects. It doesn't show whether so much can be dissolved, or how much of it would be active in a real sample. In particular, one neutral dopant can't form a negative DX centre by taking another's electron.", "formula": "Ge64Si63O", "nearest_dopants_apart_ang": 15.7, "vectors_ang": [[0.0, 11.094, 11.094], [11.094, 0.0, 11.094], [11.094, 11.094, 0.0]]}, "structure": {"method": "r²SCAN in VASP 6.6.1 (our patched build), on a k-mesh of 3×3×3, through Γ, with our own optimiser. PBEsol first relaxed 6 starts with no symmetry in a cell of 64 atoms: the dopant on its site, with its neighbours moved out or in, with a bond broken in either of two ways, and shaken. r²SCAN then relaxed the lowest few there, each with the symmetry that it nearly had, and the best once more with no symmetry and a bond stretched. The lowest, and up to three others that might be lower at this concentration, were then relaxed in this cell. A form with less symmetry is taken only if it's lower by about 0.03 eV. In r²SCAN, a dopant whose valence differs from the replaced atom's began with a moment, and unless one is given lost it, or was lower without it. A hybrid's own relaxation, which wasn't run, might trap a carrier that this leaves free.", "known_error": "The search can miss a lower form for a dopant with two or more spare electrons. ", "site": "Si site, beside 4 Ge", "point_group": "3m", "keeps_the_site's_symmetry": false, "dopant's_move_ang": 0.7, "bonds_ang": ["Ge 2.047", "Ge 2.047", "Ge 2.047", "Ge 3.006"], "the_replaced_atom's_bonds_ang": ["Ge 2.402", "Ge 2.402", "Ge 2.402", "Ge 2.402"], "atoms_near_the_dopant_ang": ["O 0.000 0.000 0.000", "Ge 1.585 -0.915 0.915", "Ge -0.915 -0.915 -1.586", "Ge -0.915 1.585 0.915", "Ge 1.736 1.735 -1.735", "Si -2.375 -2.375 -0.359", "Si 0.359 -2.375 2.375", "Si -2.375 0.359 2.375", "Si 3.102 0.426 2.301", "Si -2.301 0.426 -3.102", "Si 0.426 3.102 2.301", "Si -2.301 3.102 -0.426", "Si 0.426 -2.301 -3.102", "Si 3.102 -2.301 -0.426", "Ge -1.005 -3.787 1.005", "Ge -1.005 -1.005 3.787", "Ge -3.787 -1.005 1.005"], "other_forms": [{"energy_over_it_eV": 0.03, "site": "Si site, beside 4 Ge", "point_group": "mm2", "keeps_the_site's_symmetry": false, "dopant's_move_ang": 0.69, "bonds_ang": ["Ge 1.899", "Ge 1.899", "Ge 2.788", "Ge 2.788"]}, {"energy_over_it_eV": 0.11, "site": "Si site, beside 4 Ge", "point_group": "-43m", "keeps_the_site's_symmetry": true, "dopant's_move_ang": 0.0, "bonds_ang": ["Ge 2.222", "Ge 2.222", "Ge 2.222", "Ge 2.222"]}], "notes": ["Another site or form lies close, and the other methods might prefer it."]}, "lattice_strain": {"method": "r²SCAN in VASP 6.6.1 (our patched build): the doped cell's stress, less the undoped cell's and corrected for the plane waves' cutoff and the forces left on its atoms, over the host's stiffness. This is the strain that would free the cell, to first order, averaged over the dopant's orientations. It includes the free carriers' own effect. The bands below are at the undoped lattice, and the gap's further change is the undoped host's under this strain, in r²SCAN.", "known_error": "Against measured lattices, for 17 dopants in Si, Ge, diamond, GaAs, GaSb and two oxides, the median error in the strain over the dopants' density was 0.25 Å³, or 9%, with every sign right, which passed our check. In those oxides, Nb's in SrTiO₃ was 1% too large, and Sn's in In₂O₃ 37% too small. It has no layered host.", "mean_linear_strain_percent": -0.163, "linear_strain_over_the_dopants'_density_ang3": -4.46, "gap's_further_change_eV": -0.008}, "bands": {"method": "Each method is a self-consistent run in VASP 6.6.1 (our patched build) on the structure above, with a Gaussian smearing of 0.08 eV and no spin–orbit coupling. Our own script unfolds its orbitals by projecting them on the host's Bloch states. A doped cell's band edge is where most of the weight of the host's edge state has gone, so the dopant's own states may lie in the gap beyond it. Where the dopant splits degenerate states, an edge or valley is the mean of those that fold onto one k-point of the cell. Changes are from the same cell with no dopant, and an edge's own shift is against the mean potential at the cores of the host's atoms beyond the dopant's neighbours. A share on an atom is that of the weight within all the atoms' spheres. Carriers count as free where over half of their orbital (or 35%, if that gives a whole number of them) lies on the host's few states nearest the edge, or nearly all on its nearest dozen, and the edge itself holds some. Two filled orbitals that share one such state evenly count as one. The plane waves reach 430 eV, with the PAW files Ge_GW, O_GW and Si_GW. The array folds host states near the conduction edge onto each other, and the dopant's self-consistent potential mixes them. The scattering potential is the root-mean-square matrix element between those that first become nearly level, about 0.04 eV from the edge and 0.57 Å⁻¹ apart, times the cell's volume. Where a second band is nearly level at the same wavevector, the mean includes the element with it too, which may be zero by symmetry. In the Born approximation the rate of scattering between them goes as its square. It isn't a mobility, and says nothing of scattering between other states. It's left out where the dopant mixes them strongly with further levels. Levels are from the doped cell's valence edge, and their ranges are over the k-points that were run. The dopant's own are the states with over a quarter of their weight on it, within the energies that were looked at.", "known_error": "Which of a dopant's carriers are bound, and its own levels, weren't checked against measurements, and one dopant in a cell can't be a mixture of charge states. Mo on 6.25% of In₂O₃'s In sites has no free electrons here in HSE06, though measured Mo-doped films have 2 to 5×10²⁰ cm⁻³. In our tests on F in ZnO and Al in Si, a cutoff of 620 eV with finer grids moved the meta-GGAs' change of gap, Fermi level and mass by at most 1%. For Al in 54 atoms of Si, a finer k-mesh moved HSE06's by 3%, 1% and under 1%. The array's shape matters. For 147 dopants in two shapes of cell, scaled to one concentration, r²SCAN's change of gap differed by a median of 0.012 eV (28% of it), and for one in ten by over 0.04 eV, or more than its own size.", "r²SCAN, a meta-GGA": {"k_mesh": "3×3×3, through Γ", "spin": "It was run without spin.", "outcome": "It gives no free carriers.", "undoped_gap_eV": 0.773, "gap_change_eV": 0.111, "conduction_edge": {"shift_eV": 0.055, "weight_kept_percent": 89, "on_the_dopant_percent": 0.7}, "valence_edge": {"shift_eV": -0.055, "weight_kept_percent": 89, "on_the_dopant_percent": 0.8}, "gap_between_the_cell's_filled_and_empty_bands_at_the_k_points_run_eV": 0.36, "next_valleys": [{"band": "conduction", "at": "L", "from_the_edge_when_undoped_eV": 0.421, "change_eV": -0.038}], "conduction_band_at_the_level_that_one_electron_for_each_dopant_would_reach": {"slope_over_the_undoped_band's": 0.95, "at_each_pair_of_k_points": [0.95, 0.94], "with_only_the_seven_nearest_put_down_to_the_array": 0.92, "with_the_array's_own_slowing": 0.88, "weight_kept_percent": 89, "on_the_dopant_percent": 0.7, "mostly_in_its_shell": "p", "on_the_replaced_atom_when_undoped_percent": 0.7}, "scattering_potential_for_electrons_eV_ang3": 55.0, "impurity_bands_in_the_gap": [{"mean_eV": 0.62, "range_eV": [0.36, 0.76], "filled_percent": 0, "on_the_dopant_percent": 5, "on_its_neighbours_percent": 43, "can_hold_electrons": 2}], "energies_looked_at_eV": [-1.0, 2.6], "notes": ["The cell's own gap is narrower than that between these edges, since other states lie between them."]}, "TASK, a meta-GGA made for band gaps": {"k_mesh": "3×3×3, through Γ", "spin": "It was run without spin.", "outcome": "It gives no free carriers.", "undoped_gap_eV": 1.106, "gap_change_eV": 0.107, "conduction_edge": {"shift_eV": 0.052, "weight_kept_percent": 91, "on_the_dopant_percent": 0.6}, "valence_edge": {"shift_eV": -0.054, "weight_kept_percent": 90, "on_the_dopant_percent": 0.9}, "gap_between_the_cell's_filled_and_empty_bands_at_the_k_points_run_eV": 0.495, "next_valleys": [{"band": "conduction", "at": "L", "from_the_edge_when_undoped_eV": 0.541, "change_eV": -0.007}], "conduction_band_at_the_level_that_one_electron_for_each_dopant_would_reach": {"slope_over_the_undoped_band's": 0.9, "at_each_pair_of_k_points": [0.95, 0.86], "with_only_the_seven_nearest_put_down_to_the_array": 0.87, "with_the_array's_own_slowing": 0.82, "weight_kept_percent": 84, "on_the_dopant_percent": 1.3, "mostly_in_its_shell": "p", "on_the_replaced_atom_when_undoped_percent": 0.7}, "scattering_potential_for_electrons_eV_ang3": 55.0, "impurity_bands_in_the_gap": [{"mean_eV": 0.81, "range_eV": [0.53, 0.96], "filled_percent": 0, "on_the_dopant_percent": 6, "on_its_neighbours_percent": 45, "can_hold_electrons": 2}], "energies_looked_at_eV": [-1.1, 3.0], "notes": ["The cell's own gap is narrower than that between these edges, since other states lie between them."]}, "LAK, a meta-GGA made for gaps and bonding": {"k_mesh": "3×3×3, through Γ", "spin": "It was run without spin.", "outcome": "It gives no free carriers.", "undoped_gap_eV": 1.111, "gap_change_eV": 0.096, "conduction_edge": {"shift_eV": 0.049, "weight_kept_percent": 91, "on_the_dopant_percent": 0.6}, "valence_edge": {"shift_eV": -0.046, "weight_kept_percent": 91, "on_the_dopant_percent": 0.7}, "gap_between_the_cell's_filled_and_empty_bands_at_the_k_points_run_eV": 0.477, "next_valleys": [{"band": "conduction", "at": "L", "from_the_edge_when_undoped_eV": 0.451, "change_eV": null}], "conduction_band_at_the_level_that_one_electron_for_each_dopant_would_reach": {"slope_over_the_undoped_band's": 0.92, "at_each_pair_of_k_points": [0.95, 0.9], "with_only_the_seven_nearest_put_down_to_the_array": 0.89, "with_the_array's_own_slowing": 0.84, "weight_kept_percent": 86, "on_the_dopant_percent": 1.0, "mostly_in_its_shell": "p", "on_the_replaced_atom_when_undoped_percent": 0.7}, "scattering_potential_for_electrons_eV_ang3": 46.0, "impurity_bands_in_the_gap": [{"mean_eV": 0.85, "range_eV": [0.6, 0.98], "filled_percent": 0, "on_the_dopant_percent": 5, "on_its_neighbours_percent": 46, "can_hold_electrons": 2}], "energies_looked_at_eV": [-1.0, 2.9], "notes": ["The cell's own gap is narrower than that between these edges, since other states lie between them."]}, "no_result": {"HSE06": "It wasn't run in this cell."}, "agreement": "The methods agree on the number of free carriers. At the undoped lattice the gap widens in r²SCAN, TASK and LAK."}, "run_times": ["PBEsol relaxation of a doped cell in VASP, 6 runs (64 atoms): 253 to 489 s each on 8 vCPUs (AMD EPYC, Intel Xeon).", "r²SCAN relaxation of a doped cell in VASP, 4 runs (64 atoms): 331 to 2,008 s each on 16 vCPUs (AMD EPYC, Intel Xeon).", "r²SCAN relaxation of a doped cell in VASP, 5 runs (64 to 128 atoms): 996 to 3,941 s each on 32 vCPUs (AMD EPYC).", "r²SCAN bands of the doped cell in VASP (128 atoms): 1,554 s on 32 vCPUs (AMD EPYC).", "r²SCAN bands of the undoped cell in VASP (128 atoms): 1,300 s on 32 vCPUs (AMD EPYC).", "TASK bands of the doped cell in VASP (128 atoms): 1,466 s on 32 vCPUs (AMD EPYC).", "TASK bands of the undoped cell in VASP (128 atoms): 1,089 s on 32 vCPUs (AMD EPYC).", "LAK bands of the doped cell in VASP (128 atoms): 1,725 s on 32 vCPUs (AMD EPYC).", "LAK bands of the undoped cell in VASP (128 atoms): 786 s on 32 vCPUs (Intel Xeon).", "r²SCAN stress of the doped cell in VASP (128 atoms): 4,558 s on 32 vCPUs (Intel Xeon).", "r²SCAN stress of the undoped cell in VASP (128 atoms): 1,525 s on 32 vCPUs (AMD EPYC)."]}